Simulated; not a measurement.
{"formula": "RbVO3", "space_group": "Pbcm", "property": "elastic stiffness", "method": {"name": "r²SCAN, from the stresses under strains of about 1% with the atoms relaxed, at 0 K", "program": "dft", "known_error": "In our tests of r²SCAN on semiconductors and insulators without moments, the bulk modulus was typically 6% from the measured one (167 crystals), and the shear modulus 4%, mostly too high (57)."}, "notes": ["The constants are the independent ones, in Voigt's notation, with x along a and y in the plane of a and b.", "The first three moduli are a polycrystal's, as Hill's means of Reuss's and Voigt's bounds, and they give the sound speeds and the Debye temperature. The hydrostatic bulk modulus is a single crystal's, in the limit of zero pressure. The minimum conductivity is Cahill's estimate of what vibrations alone would carry in the same solid fully disordered, at high temperature, and isn't the crystal's.", "An elastically stable crystal can still have unstable vibrations.", "The remaining notes are on the crystal's structure and ground state.", "In a chromate or an alkali metal's vanadate, the gap in r²SCAN can be too wide, as four were by 15 to 23% in our tests."], "caution": "Some of these results are doubtful; see the notes after them.", "structure": {"cell": {"a": 5.303, "b": 11.381, "c": 5.702}, "sites": [["Rb", "4d", 0.068, 0.1009, 0.25], ["V", "4d", 0.4666, 0.8346, 0.25], ["O", "4c", 0.4318, 0.25, 0], ["O", "4d", 0.1579, 0.8497, 0.25], ["O", "4d", 0.3975, 0.4633, 0.25]], "relaxed_in": "r²SCAN", "starting_structure": "a measured one from the Crystallography Open Database"}, "values": {"bulk_modulus_GPa": 29.4, "shear_modulus_GPa": 13.6, "young_modulus_GPa": 35.4, "poisson_ratio": 0.3, "elastically_stable": true, "elastic_constants_GPa": {"C11": 36.1, "C12": 21.1, "C13": 21.8, "C22": 41.4, "C23": 16.5, "C33": 78.2, "C44": 19.7, "C55": 5.1, "C66": 24.3}, "density_g_per_cm3": 3.56, "hydrostatic_bulk_modulus_GPa": 28.2, "bulk_modulus_bounds_GPa": [28.2, 30.5], "shear_modulus_bounds_GPa": [11.0, 16.2], "universal_anisotropy_index": 2.4, "bulk_over_shear_modulus": 2.15, "young_moduli_along_x_y_z_GPa": [22.8, 28.9, 64.5], "linear_compressibilities_along_x_y_z_per_TPa": [16.5, 13.6, 5.3], "longitudinal_sound_speed_km_per_s": 3.66, "transverse_sound_speed_km_per_s": 1.96, "mean_sound_speed_km_per_s": 2.19, "debye_temperature_K": 252, "minimum_lattice_thermal_conductivity_W_per_m_K": 0.63}, "measured": ["Measured: bulk modulus 42.9 GPa (single crystal, isothermal, linear P-V fit, single-crystal XRD).", "Measured: bulk modulus 42.9 GPa (single crystal, linear P-V fit, diamond-anvil single-crystal XRD)."], "ground_state": {"method": "r²SCAN", "program": "dft", "energy_above_hull_meV_per_atom": 0, "magnetic_order": "none"}, "notes_on_the_results": {"notes": ["The crystal is so anisotropic that its polycrystal's shear modulus, and what follows from that, is only a rough guide.", "The remaining notes are on the crystal's structure and ground state.", "Learned potentials relaxed some other structures of this formula and put them higher, and DFT didn't calculate them, so one may still be lower."]}, "run_times": {"this_property": ["r²SCAN relaxation in a fixed cell for the elastic constants, 7 runs (20 atoms, 60 k-points): from 15 s to 22 s (both of those: 5 steps) on 16 vCPUs (AMD EPYC), summing to 2.2 min."]}}